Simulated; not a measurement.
{"formula": "Bi2In2Te5", "space_group": "P-3m1", "property": "surface energy and work function", "of": {"face": "(1 0 -1 1)", "termination": "half a plane of Te, with Te at 0.43 Å and Te at 0.92 Å beneath it as cut"}, "method": {"name": "r²SCAN+rVV10 on a slab", "program": "dft", "known_error": "In our r²SCAN tests, work functions were 0.2 eV too low on average and up to 0.7 (37 faces of 16 crystals), and five elements' mean surface energies within 21% of measurement; compounds' are untested."}, "notes": ["The surface stress is rough: in our test on one face of a metal, it went from 0.8 to 1.9 N/m with the mesh and the thickness.", "Layers, chains or molecules can stay where the learned potential left them, with forces under the limit, so the outer atoms' moves are unsure.", "The cut leaves half of one plane on each side, and a face that ends in a whole plane can have very different values.", "The cut breaks 7.5 In–Te (2.88 to 3.31 Å) and 6.3 Bi–Te (3.11 to 3.25 Å) bonds per nm², for the two new faces together.", "The slab is bare and stoichiometric. A learned potential (PET-OMat) chose its cut and starting positions, from which r²SCAN+rVV10 relaxed it, with its middle held. A reconstruction may have been missed, and no other thickness was tried.", "The values leave out spin–orbit coupling."], "values": {"surface_energy_J_per_m2": 0.48, "work_function_eV": 4.72, "tensile_surface_stress_averaged_over_directions_N_per_m": 0.5, "outer_atoms_move_out_from_slab_middle_A": {"Te": 0.13}}, "structure": {"cell": {"a": 4.334, "c": 17.967}, "sites": [["Bi", "2d", "1/3", "2/3", 0.1151], ["In", "2c", 0, 0, 0.3381], ["Te", "1a", 0, 0, 0], ["Te", "2d", "1/3", "2/3", 0.4174], ["Te", "2d", "1/3", "2/3", 0.7823]], "relaxed_in": "r²SCAN+rVV10", "starting_structure": "a calculated one from the Alexandria database", "slab": {"atoms": 54, "thickness_A": 11.0, "surface_cell": {"a": 4.33, "b": 36.71, "gamma": 90.0}}}, "ground_state": {"method": "r²SCAN+rVV10", "program": "dft", "energy_above_hull_meV_per_atom": 74, "magnetic_order": "none"}, "notes_on_the_results": {"notes": ["Another cut of this face gives 0.51 J/m²."]}, "run_times": {"this_property": ["The learned potential PET-OMat, first guess at the structure, which DFT may not use (9 atoms): 9 s on 4 vCPUs (AMD EPYC).", "The learned potential PET-OMat, screening and relaxations of candidate slabs, 3 runs (at most 112 atoms): from 78 s (1 face) to 4.4 min (14 faces) on 16 vCPUs, summing to 7.5 min.", "r²SCAN+rVV10 relaxation in a fixed cell, 5 runs (cell with vacuum): from 20 s (9 atoms, 81 k-points, 6 steps) to 5.3 min (54 atoms, 15 k-points, 8 steps) on 16 vCPUs (Intel Xeon), summing to 14 min.", "r²SCAN+rVV10 single point (9 atoms, 169 k-points, cell with vacuum): 23 s on 4 vCPUs (Intel Xeon).", "r²SCAN+rVV10 single point, 9 runs: from 6 s (9 atoms, 676 k-points) to 2.7 min (18 atoms, 504 k-points) on 16 vCPUs, summing to 12 min.", "Together these used 9.0 vCPU-hours.", "These runs were for 5 cuts of its faces together."]}}